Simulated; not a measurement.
{"formula": "Y4Ir3Ge", "space_group": "Pmm2", "property": "plasma frequency and Fermi velocity", "method": {"name": "r²SCAN", "program": "The DFT code and BoltzTraP2 26.3.1", "known_error": "In our tests on 28 metals, its plasma frequencies missed the measured ones by 13% in the median and were mostly too high, most of all in the magnets Fe and FeSn, at 1.7 and 2.6 times the measured."}, "notes": ["BoltzTraP2 interpolated the bands from 532 irreducible k-points. The sums over the Fermi surface are at 300 K, without spin–orbit coupling. The plasma frequency is Drude's, unscreened. All electrons are taken to have one mean free path λ, which isn't calculated. Correlations that make electrons heavier are left out."], "structure": {"cell": {"a": 3.972, "b": 4.168, "c": 10.572}, "sites": [["Y", "1a", 0, 0, 0], ["Y", "1b", 0, 0.5, 0.2929], ["Y", "1c", 0.5, 0, 0.5005], ["Y", "1d", 0.5, 0.5, 0.7811], ["Ir", "1a", 0, 0, 0.7274], ["Ir", "1b", 0, 0.5, 0.5673], ["Ir", "1c", 0.5, 0, 0.215], ["Ge", "1d", 0.5, 0.5, 0.073]], "relaxed_in": "r²SCAN", "starting_structure": "a calculated one from the Alexandria database"}, "values": {"plasma_frequency_eV": 2.53, "rms_fermi_velocity_1e5_m_per_s": 3.29, "resistivity_times_mean_free_path_1e-16_ohm_m2": 27.4, "lowest_plasma_frequency_eV": 1.51, "highest_plasma_frequency_eV": 3.29, "resistivity_times_mean_free_path_along_best_axis_1e-16_ohm_m2": 16.5, "resistivity_times_mean_free_path_along_worst_axis_1e-16_ohm_m2": 77.2}, "ground_state": {"method": "r²SCAN", "program": "dft", "energy_above_hull_meV_per_atom": 42, "magnetic_order": "none"}, "notes_on_the_results": {"notes": ["The plasma frequency is 3.29 eV along a, 2.47 along b and 1.51 along c, with a root mean square of 2.53. On their own k-mesh, these sums have 0.50 states per eV and atom at the Fermi level.", "The resistivity times λ is 16.5 × 10⁻¹⁶ Ω m² along a, 27.9 along b and 77.2 along c, with a harmonic mean of 27.4."]}, "run_times": {"this_property": ["r²SCAN single point with band energies (8 atoms, 240 k-points, bands at 90 k-points): 25 s on 4 vCPUs (AMD EPYC).", "r²SCAN single point with band energies, 4 runs (8 atoms, 240 k-points): from 17 s (bands at 225 k-points) to 22 s (bands at 320 k-points) on 16 vCPUs (AMD EPYC), summing to 79 s.", "BoltzTraP2, band interpolation and Boltzmann transport, 3 runs (8 atoms, 6 bands): from 4 s (90 irreducible k-points) to 6 s (532 irreducible k-points) on 4 vCPUs (AMD EPYC), summing to 15 s.", "Together these used 24 vCPU-minutes."]}}